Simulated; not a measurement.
{"material": "amorphous SiO₂/largely crystalline HfO₂ with an oxide layer of 50% Al and 50% Ra", "family": "dipole layers between amorphous silica and largely crystalline hafnia", "design": {"dopant": "Ra", "codopant": "Al", "share": 50}, "added_cations_1e14_per_cm2": {"Al": 3.63, "Ra": 3.63}, "method": "Learned potentials made this structure. NEP89 quenched the two films, and PET-MAD relaxed them, and then, with every mass set to 25 u, melted the middle of the stack at 5000 K, held it at 3200 K for 4.5 ps, cooled it to 1400 K in 9 ps and then to 100 K, and relaxed it. r²SCAN at 500 eV (PAW, Γ point, dipole correction) then relaxed it for up to 12 steps, towards 0.12 eV/Å. Atoms tagged 0 stayed where the potentials put them, and those tagged 2 moved as one body. The undoped stacks' and crystalline oxides' values were calculated beforehand in the DFT code, with the same PAW files. A threshold shift is the vacuum step of a blank, which is the same stack with a layer of HfO₂, less this stack's.", "check_against_measurements": "This method missed its check: for six elements, differences between mean shifts were 0.32 V off, where 0.25 was allowed and predicting no change gives 0.44. That supports a large change's direction, and not its size. The other quantities are unchecked. Measured with Al alone, in other stacks: +40 mV for each 10¹⁴/cm² (Suarez-Segovia et al., IEEE Electron Device Letters), and +0.12 V for 0.56 nm of its oxide (Zheng et al., IEEE Transactions on Electron Devices, 2022). No measured shift was compared for Ra.", "limits": "There is no silicon channel, gate metal or fixed charge, and the layer was put at the interface by hand. The potentials have no explicit long-range electrostatics. PET-MAD's energies favour large dipoles more than r²SCAN's do, so it probably exaggerates differences between layers. The slab's free faces can set its gap. The melt's height is fixed by an assumed volume for each oxide, which the added thickness mostly repeats.", "note": "This is one small glass. Its step scatters from glass to glass by 0.6 to 1.2 V, depending on the layer, so only the mean of many is a prediction. A state's shares are as the DFT code divides it among the atoms, and another division would give other shares.", "zero_of_the_shifts": "The blank only adds HfO₂ to HfO₂, which should shift nothing, yet its vacuum step lies 0.26 ± 0.05 V from that of the stack with no layer, for an unknown cause. So the zero of these shifts is unsure by about that much, and those from the blank were mostly more negative than the measured ones.", "threshold_shift_of_all_cells_V": {"mean": -0.494, "standard_error": 0.077, "cells": 127, "mean_from_the_stack_with_no_layer": -0.227}, "r2SCAN": {"vacuum_step_hafnia_less_silica_eV": -1.567, "slab_gap_eV": 3.243, "highest_filled_state_shares": {"O": 0.93, "Si": 0.04, "Hf": 0.0, "Ra": 0.03, "Al": 0.0}, "lowest_empty_state_shares": {"O": 0.41, "Si": 0.0, "Hf": 0.53, "Ra": 0.05, "Al": 0.0}, "threshold_shift_V": 0.601, "largest_force_left_eV_per_angstrom": 1.044, "dopants": {"Al": {"effective_coordination_number": 3.92, "oxygen_bond_angstrom": 1.76, "share_of_its_oxygens_on_Si": 0.5, "share_of_its_oxygens_on_Hf": 0.33}, "Ra": {"effective_coordination_number": 6.24, "oxygen_bond_angstrom": 2.819, "share_of_its_oxygens_on_Si": 0.52, "share_of_its_oxygens_on_Hf": 0.43}}, "Si_O_Si_bridges": 43, "oxygens_on_one_Si": 10, "O_O_bonds": 0}, "HSE06_on_that_structure": {"vacuum_step_hafnia_less_silica_eV": -1.655, "slab_gap_eV": 4.349}, "structure_from_the_learned_potentials": {"cell_angstrom": [10.5, 10.5, 29.0], "elements": "O Si Si Si O O O Si O O O O O O O Si O O Si Si O O Si O O Si O O Si O Si O Si O Si O O O Si O O O O O Si Si O O O Si O O O O Si O O Si O O O O O Si O Si O Si Si Si O O O O Hf O O O Hf Hf O Hf O Hf Hf O O Hf O O O O Hf O O O O Hf Hf O O O Hf O O Hf O O O O Hf O Hf Hf O O Hf Hf Hf O O O O O O O O O Hf O O Hf Hf Hf Hf O O O O Hf O O O O O O Ra O O O Ra Al O Ra Al O Al O Ra Al O O", "tags": "000101011001010100111011011100010111100000010000100101010111101011000101121212111112222212121112122222221121222112121211212212111121221211222111111111111111111111", "positions_angstrom": [[7.743, 0.365, 5.529], [9.655, 6.299, 8.148], [7.18, 1.645, 6.404], [4.749, 7.594, 10.97], [1.966, 5.513, 5.731], [2.961, 3.772, 9.809], [10.245, 7.582, 7.363], [2.196, 9.176, 10.262], [1.739, 0.141, 10.827], [6.762, 8.245, 5.335], [7.498, 1.3, 7.982], [0.831, 9.726, 13.329], [8.402, 5.485, 7.497], [7.244, 10.167, 10.058], [0.429, 5.288, 8.069], [8.292, 0.451, 11.02], [3.124, 0.401, 6.756], [3.268, 7.054, 7.493], [0.422, 8.201, 13.498], [3.401, 3.419, 11.345], [4.362, 6.844, 12.356], [9.973, 4.476, 5.778], [4.75, 5.491, 13.157], [6.533, 8.534, 14.026], [5.882, 6.712, 7.322], [0.0, 6.885, 10.909], [5.328, 10.376, 12.624], [9.753, 0.249, 10.335], [1.796, 0.036, 7.625], [5.55, 1.588, 6.205], [4.544, 6.226, 8.08], [1.189, 7.937, 10.595], [3.195, 3.532, 8.172], [9.414, 6.799, 9.689], [0.599, 3.891, 11.741], [7.969, 1.963, 11.265], [0.496, 5.353, 11.048], [1.057, 1.199, 8.52], [6.973, 10.341, 8.531], [4.412, 6.795, 5.195], [4.245, 4.676, 7.698], [9.366, 8.758, 5.343], [4.045, 2.17, 8.281], [4.548, 4.344, 12.005], [7.913, 9.271, 5.924], [8.308, 4.665, 6.1], [7.144, 5.593, 5.296], [2.264, 9.379, 8.671], [3.904, 1.892, 11.621], [2.872, 6.86, 5.916], [5.365, 10.351, 8.173], [4.742, 6.607, 9.666], [7.734, 9.245, 7.572], [3.661, 8.778, 10.796], [6.051, 6.814, 5.71], [0.418, 2.596, 10.748], [7.751, 3.126, 6.074], [6.537, 9.271, 12.588], [10.145, 3.974, 13.048], [5.176, 2.086, 14.005], [9.91, 7.485, 12.366], [1.903, 3.441, 7.16], [6.201, 8.219, 11.371], [0.908, 4.65, 6.637], [2.117, 3.717, 12.303], [4.36, 1.133, 12.992], [0.64, 10.018, 6.654], [0.274, 8.526, 6.163], [4.538, 0.976, 7.323], [0.614, 1.105, 10.11], [1.712, 7.989, 5.525], [7.985, 10.033, 12.388], [0.58, 5.686, 18.255], [2.14, 5.7, 21.983], [9.709, 2.23, 19.724], [10.113, 2.205, 21.777], [0.518, 8.923, 17.98], [2.141, 9.2, 21.986], [4.686, 2.206, 19.695], [4.68, 5.564, 19.577], [8.421, 5.925, 17.813], [9.752, 5.813, 19.741], [3.772, 5.598, 14.493], [3.607, 9.199, 23.384], [6.271, 0.456, 22.282], [7.386, 2.207, 21.984], [4.859, 5.705, 21.8], [6.271, 7.454, 22.282], [9.143, 3.998, 15.521], [4.902, 0.453, 23.756], [5.497, 1.675, 17.94], [7.717, 3.956, 23.801], [9.752, 9.214, 19.604], [5.735, 6.123, 17.951], [3.11, 9.082, 18.104], [7.384, 9.206, 21.987], [3.11, 5.547, 18.047], [3.607, 2.199, 23.384], [8.864, 2.204, 23.365], [10.156, 7.454, 23.731], [7.715, 0.457, 23.799], [10.112, 5.703, 21.777], [3.606, 5.699, 23.382], [4.858, 9.205, 21.801], [0.724, 7.498, 20.112], [2.02, 0.312, 18.229], [2.459, 7.449, 23.8], [8.65, 7.496, 19.928], [2.459, 3.949, 23.8], [4.902, 7.451, 23.757], [1.027, 0.449, 22.265], [6.001, 7.486, 20.158], [2.034, 7.253, 18.476], [1.027, 3.949, 22.262], [5.987, 0.404, 20.164], [2.458, 0.449, 23.805], [8.808, 3.906, 17.445], [8.864, 5.703, 23.364], [1.8, 3.971, 18.458], [0.773, 3.85, 20.179], [10.157, 3.951, 23.733], [8.768, 4.03, 19.636], [10.154, 0.454, 23.732], [4.902, 3.953, 23.758], [5.814, 9.172, 18.089], [4.86, 2.206, 21.801], [3.439, 0.471, 19.712], [1.618, 10.251, 16.051], [4.517, 9.146, 19.688], [3.5, 7.336, 19.88], [2.141, 2.198, 21.986], [7.134, 7.473, 18.497], [1.026, 7.45, 22.262], [8.862, 9.204, 23.364], [7.09, 0.418, 18.476], [7.386, 5.705, 21.985], [1.426, 4.603, 15.483], [0.019, 2.937, 17.921], [7.717, 7.454, 23.799], [6.271, 3.955, 22.283], [10.112, 9.204, 21.777], [2.554, 2.166, 17.725], [0.672, 0.518, 19.756], [8.306, 9.224, 18.062], [3.43, 3.783, 19.688], [5.891, 3.916, 20.115], [8.104, 6.608, 14.649], [8.105, 2.101, 17.901], [0.605, 1.931, 14.639], [10.143, 8.223, 14.991], [7.608, 2.728, 13.471], [1.451, 0.49, 14.381], [6.217, 5.191, 13.748], [4.348, 8.936, 15.454], [0.77, 8.71, 16.237], [1.636, 7.159, 13.677], [0.224, 3.586, 14.708], [3.149, 0.557, 13.914], [4.269, 3.332, 15.963], [2.13, 6.108, 14.978], [8.646, 0.476, 19.888], [1.982, 7.38, 16.301]]}, "structure_after_r2SCAN": {"cell_angstrom": [10.5, 10.5, 29.0], "elements": "O Si Si Si O O O Si O O O O O O O Si O O Si Si O O Si O O Si O O Si O Si O Si O Si O O O Si O O O O O Si Si O O O Si O O O O Si O O Si O O O O O Si O Si O Si Si Si O O O O Hf O O O Hf Hf O Hf O Hf Hf O O Hf O O O O Hf O O O O Hf Hf O O O Hf O O Hf O O O O Hf O Hf Hf O O Hf Hf Hf O O O O O O O O O Hf O O Hf Hf Hf Hf O O O O Hf O O O O O O Ra O O O Ra Al O Ra Al O Al O Ra Al O O", "tags": "000101011001010100111011011100010111100000010000100101010111101011000101121212111112222212121112122222221121222112121211212212111121221211222111111111111111111111", "positions_angstrom": [[7.743, 0.365, 5.529], [9.655, 6.299, 8.148], [7.18, 1.645, 6.404], [4.669, 7.56, 10.994], [1.966, 5.513, 5.731], [2.971, 3.746, 9.807], [10.245, 7.582, 7.363], [2.179, 9.142, 10.253], [1.677, 0.085, 10.845], [6.762, 8.245, 5.335], [7.498, 1.3, 7.982], [1.397, 9.147, 13.334], [8.402, 5.485, 7.497], [7.264, 9.919, 10.004], [0.429, 5.288, 8.069], [8.209, 0.29, 11.0], [3.124, 0.401, 6.756], [3.268, 7.054, 7.493], [0.361, 7.914, 13.384], [3.405, 3.343, 11.33], [4.043, 6.841, 12.339], [9.973, 4.476, 5.778], [4.461, 5.499, 13.163], [6.542, 8.457, 14.12], [5.882, 6.712, 7.322], [-0.006, 6.848, 10.83], [5.196, 10.162, 12.679], [9.72, 0.183, 10.374], [1.796, 0.036, 7.625], [5.55, 1.588, 6.205], [4.544, 6.226, 8.08], [1.243, 7.825, 10.496], [3.195, 3.532, 8.172], [9.372, 6.774, 9.658], [0.592, 3.834, 11.672], [7.744, 1.774, 10.987], [0.442, 5.299, 10.994], [1.057, 1.199, 8.52], [6.973, 10.341, 8.531], [4.412, 6.795, 5.195], [4.245, 4.676, 7.698], [9.366, 8.758, 5.343], [4.045, 2.17, 8.281], [4.526, 4.337, 11.99], [7.913, 9.271, 5.924], [8.308, 4.665, 6.1], [7.144, 5.593, 5.296], [2.264, 9.379, 8.671], [3.952, 1.838, 11.621], [2.872, 6.86, 5.916], [5.365, 10.351, 8.173], [4.718, 6.575, 9.68], [7.734, 9.245, 7.572], [3.666, 8.797, 10.75], [6.051, 6.814, 5.71], [0.385, 2.563, 10.663], [7.751, 3.126, 6.074], [6.506, 9.161, 12.681], [10.094, 3.797, 12.931], [5.445, 2.037, 13.832], [9.823, 7.563, 12.153], [1.903, 3.441, 7.16], [6.13, 8.06, 11.493], [0.908, 4.65, 6.637], [2.099, 3.634, 12.249], [4.463, 1.082, 13.006], [0.64, 10.018, 6.654], [0.274, 8.526, 6.163], [4.538, 0.976, 7.323], [0.562, 1.049, 10.098], [1.712, 7.989, 5.525], [7.904, 9.954, 12.383], [0.182, 5.134, 17.957], [1.696, 5.105, 21.679], [9.311, 1.625, 19.404], [9.669, 1.61, 21.473], [0.163, 8.537, 17.725], [1.697, 8.606, 21.682], [4.182, 1.65, 19.355], [4.262, 4.992, 19.319], [8.061, 5.333, 17.508], [9.342, 5.211, 19.422], [3.385, 5.341, 14.386], [3.162, 8.604, 23.08], [5.827, -0.139, 21.978], [6.942, 1.612, 21.68], [4.414, 5.11, 21.496], [5.827, 6.859, 21.978], [8.812, 3.419, 15.21], [4.457, -0.142, 23.452], [5.14, 1.108, 17.675], [7.273, 3.361, 23.496], [9.334, 8.631, 19.302], [5.377, 5.445, 17.709], [2.725, 8.538, 17.896], [6.939, 8.611, 21.683], [2.726, 5.029, 17.761], [3.162, 1.604, 23.08], [8.419, 1.61, 23.06], [9.712, 6.86, 23.427], [7.271, -0.138, 23.495], [9.668, 5.109, 21.473], [3.161, 5.104, 23.078], [4.414, 8.61, 21.497], [0.296, 6.941, 19.805], [1.692, -0.195, 18.075], [2.014, 6.854, 23.496], [8.232, 6.892, 19.645], [2.014, 3.355, 23.496], [4.458, 6.856, 23.453], [0.583, -0.145, 21.961], [5.592, 6.889, 19.87], [1.644, 6.722, 18.219], [0.582, 3.354, 21.958], [5.59, -0.199, 19.859], [2.014, -0.146, 23.501], [8.475, 3.287, 17.118], [8.419, 5.108, 23.06], [1.436, 3.436, 18.152], [0.36, 3.286, 19.87], [9.713, 3.356, 23.429], [8.384, 3.437, 19.304], [9.71, -0.141, 23.428], [4.458, 3.358, 23.454], [5.437, 8.552, 17.783], [4.415, 1.611, 21.497], [3.063, -0.134, 19.564], [1.526, 9.944, 15.927], [4.145, 8.564, 19.394], [3.093, 6.766, 19.63], [1.697, 1.603, 21.682], [6.728, 6.855, 18.227], [0.582, 6.856, 21.958], [8.418, 8.609, 23.06], [6.692, -0.169, 18.174], [6.941, 5.11, 21.681], [1.141, 4.026, 15.457], [-0.296, 2.314, 17.608], [7.272, 6.859, 23.495], [5.827, 3.36, 21.979], [9.668, 8.609, 21.473], [2.412, 1.643, 17.699], [0.282, -0.03, 19.566], [7.926, 8.594, 17.763], [2.998, 3.317, 19.498], [5.461, 3.309, 19.83], [8.081, 6.452, 14.792], [7.781, 1.497, 17.647], [0.421, 1.458, 14.251], [9.969, 8.261, 14.732], [7.278, 3.582, 12.564], [1.52, 0.193, 14.243], [5.877, 5.5, 13.888], [4.068, 8.496, 15.041], [0.594, 8.451, 16.026], [1.043, 6.477, 13.592], [-0.053, 3.073, 14.514], [3.205, 0.699, 14.003], [4.178, 3.037, 15.806], [1.73, 5.585, 14.902], [8.24, -0.128, 19.591], [1.571, 6.948, 16.097]]}, "run_times": ["melt and quench of 2 cells with the learned potential PET-MAD, 64 runs (162 atoms): 1,942 to 4,843 s each on 4 vCPUs (AMD EPYC, Intel Xeon).", "r²SCAN relaxation, 128 runs (162 atoms): 213 to 3,487 s each on 16 vCPUs (AMD EPYC, Intel Xeon).", "HSE06 single point, 4 runs (162 atoms): 489 to 642 s each on 16 vCPUs (AMD EPYC)."]}